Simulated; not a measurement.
{"subject": "Segregation of Si in place of Al to the coincidence interface of IrAl(110) with O-terminated α-quartz SiO2(0001)", "series": ["Guests in place of Al at the coincidence interface of IrAl(110) with O-terminated α-quartz SiO2(0001), in which the guest changes", "Si in place of Al at the interfaces of IrAl (CsCl type), in which the other material or the faces that meet changes"], "method": "Plane-wave PAW r²SCAN, at a cutoff of 570 eV, with no spin–orbit coupling, zero-point energy or entropy. The periodic cell has 228 sites and one guest for every 1.27 nm² of the interface, 8.5 Å from its images. Its size is fixed, and its second interface, whose atoms are held, is 12.9 Å away across the IrAl. The learned potential PET-MAD proposed forms at the interface from 68 starts. r²SCAN relaxed 8 of those forms, mostly the likeliest to be lowest. The perfect crystal, in a cell of 128 sites, was searched likewise. Throughout, the perfect crystal included, the guest replaces one Al atom. It may prefer another sort of site, which isn't compared here. A guest beside a vacancy wasn't tried, and a large one may lie lower there. Nor was it tried on the sites of the SiO2 or inside that, where it may lie lower. Relaxations ran to 0.015 eV/Å, looser than the program's default, on 3 k-points with a Gaussian smearing of 0.25 eV. Each energy is a single point on 19 k-points, at a smearing of 0.15 eV, with a search for lower electronic states, extrapolated to no smearing. In those the program solves a few k-points and interpolates to the rest, which isn't its default, and the search's trials take a coarser mesh. The other cells' meshes are about as dense. The other methods are such single points on r²SCAN's lowest structures, scaled to their own volume of IrAl: PBEsol (510 eV, lengths × 0.9984) and RPBE (510 eV, lengths × 1.0128). Neighbours are an element's atoms up to 1.25 times as far as its nearest. A segregation energy is a form's energy less that of the guest's lowest form in the perfect crystal, so a negative one means that the interface binds it. Whether the guest would dissolve or precipitate isn't tested.", "known_errors": "In our tests on 6 cases at interfaces, twice the area moved the lowest segregation energy by 0.04 eV on average (8% of the mean size, and at most 0.11 eV), and the change in the work of separation by 0.07 eV on average (8% of the mean size, and at most 0.18 eV). Harder searches on other potentials found a form over 0.05 eV lower, in the bulk or at the interface, in none of 20 random cases, and on the faces in 4 of 20. None of those tests had a compound wire or SiO2. Perfect IrAl is barely stable against vacancies, and in r²SCAN slightly unstable. ", "lab_check": "Too few measurements could be compared to pass or fail our segregation energies at interfaces. Against the only one, a loosely measured enthalpy at Al's interface with Al₂O₃, r²SCAN bound the guest too weakly, by 57% of the measured size.", "clean_interface": {"method": "r²SCAN", "surface_cells_of_wire_and_partner": [10, 6], "angle_between_their_shortest_lattice_vectors_deg": 0.0, "wire_strain_percent": 0, "partner_principal_strains_percent": [1.4, -0.6], "wire_thickness_A": 12.9, "partner_thickness_A": 11.5, "wire_atoms_in_a_full_layer": 20, "wire_atoms_added_at_the_interface": 6, "wires_outer_layers": [{"atoms": 6, "spacing_from_the_partners_first_layer_A": 0.51}, {"atoms": 20, "spacing_from_the_partners_first_layer_A": 2.4}], "pairs_across_the_interface": {"Al-O": {"shortest_A": 1.7, "within_2.24_A": {"pairs_per_nm2": 14.2, "mean_A": 1.84}}, "Al-Si": {"shortest_A": 3.0}, "Ir-O": {"shortest_A": 3.05}, "Ir-Si": {"shortest_A": 4.02}}, "work_of_separation_J_m2": 6.38, "parted_face": "The faces keep the interface's own arrangement or number of atoms, so they aren't both perfect.", "work_of_adhesion_against_a_perfect_face_J_m2": 5.23, "work_of_parting_one_layer_within_the_wire_J_m2": 3.75, "bonds_that_the_partners_bare_face_formed_A": {"O-O": [1.61, 1.61, 1.61, 1.61, 1.62, 1.62]}, "partner": "Every layer of it has distorted, by 0.19 to 1.0 Å.", "found_by": "learned potentials' searches over translations and the number of the wire's formula units, with the lowest forms relaxed in r²SCAN. The orientation and termination were chosen, and the interface was kept sharp.", "antisites": "The clean interface already has Ir on sites of the crystal's Al (1.3 to 1.4 Å from the plane). Sites here are named by their atoms in the clean cell. So a guest or vacancy in such an atom's place is really on the other sublattice, and its binding includes that antisite's removal, while the other element in its place restores the crystal's order."}, "doubts": ["Some of these results are doubtful; see the notes after them."], "in_the_perfect_crystal": [{"form": "in place of Al", "r²SCAN": {"site_without_the_guest": {"neighbours": "8 Ir at a mean 2.59 Å and 6 Al at a mean 2.99 Å", "Voronoi_volume_A3": 13.4}, "guest_to_neighbours_A": {"Ir": [2.55, 2.55, 2.55, 2.55, 2.55, 2.55, 2.55, 2.55], "Al": [3.02, 3.02, 3.02, 3.02, 3.02, 3.02]}, "guest_Voronoi_volume_A3": 13.0, "largest_move_of_the_host_A": 0.05, "guest_Bader_charge_e": 1.26}}], "at_the_interface": [{"form": "in place of Al, 1.6 Å from the plane (the roomiest site)", "such_places_per_nm2": 0.79, "r²SCAN": {"site_without_the_guest": {"neighbours": "6 Ir at a mean 2.60 Å and 5 Al at a mean 3.03 Å", "Voronoi_volume_A3": 17.4}, "guest_to_neighbours_A": {"Ir": [2.44, 2.51, 2.51, 2.52, 2.53, 2.58], "Al": [2.97, 2.98, 2.99, 3.15, 3.22]}, "guest_Voronoi_volume_A3": 16.7, "largest_move_of_the_host_A": 0.09, "guest_Bader_charge_e": 0.92, "segregation_energy_eV": -1.39}}, {"form": "in place of Al, 1.6 Å from the plane", "such_places_per_nm2": 0.79, "r²SCAN": {"site_without_the_guest": {"neighbours": "6 Ir at a mean 2.61 Å, 5 Al at a mean 2.99 Å and 3 O at a mean 3.65 Å", "Voronoi_volume_A3": 17.2}, "guest_to_neighbours_A": {"Ir": [2.48, 2.49, 2.5, 2.51, 2.54, 2.62], "Al": [2.96, 2.96, 2.96, 2.97, 3.31]}, "guest_Voronoi_volume_A3": 16.4, "largest_move_of_the_host_A": 0.11, "guest_Bader_charge_e": 0.89, "segregation_energy_eV": -1.3}}, {"form": "in place of Al, 0.6 Å from the plane, towards the SiO2", "such_places_per_nm2": 0.79, "r²SCAN": {"site_without_the_guest": {"neighbours": "2 O at a mean 1.78 Å", "Voronoi_volume_A3": 14.9}, "guest_to_neighbours_A": {"O": [1.62, 1.67]}, "guest_Voronoi_volume_A3": 13.7, "largest_move_of_the_host_A": 0.59, "guest_Bader_charge_e": 2.41, "segregation_energy_eV": -1.2}}, {"form": "in place of Al, 0.3 Å from the plane, towards the SiO2", "such_places_per_nm2": 0.79, "r²SCAN": {"site_without_the_guest": {"neighbours": "2 O at a mean 1.75 Å", "Voronoi_volume_A3": 14.2}, "guest_to_neighbours_A": {"O": [1.64, 1.68]}, "guest_Voronoi_volume_A3": 12.7, "largest_move_of_the_host_A": 0.32, "guest_Bader_charge_e": 2.41, "segregation_energy_eV": -1.18}}, {"form": "in place of Al, 0.4 Å from the plane, towards the SiO2", "such_places_per_nm2": 0.79, "r²SCAN": {"site_without_the_guest": {"neighbours": "2 O at a mean 1.80 Å", "Voronoi_volume_A3": 14.0}, "guest_to_neighbours_A": {"O": [1.64, 1.84]}, "guest_Voronoi_volume_A3": 12.5, "largest_move_of_the_host_A": 0.2, "guest_Bader_charge_e": 2.2, "segregation_energy_eV": -1.08}}, {"form": "in place of Al, 0.4 Å from the plane, towards the SiO2", "such_places_per_nm2": 0.79, "r²SCAN": {"site_without_the_guest": {"neighbours": "2 O at a mean 1.75 Å", "Voronoi_volume_A3": 14.9}, "guest_to_neighbours_A": {"O": [1.65, 1.71]}, "guest_Voronoi_volume_A3": 13.1, "largest_move_of_the_host_A": 0.21, "guest_Bader_charge_e": 2.31, "segregation_energy_eV": -1.02}}, {"form": "in place of Al, 0.4 Å from the plane, towards the SiO2 (the tightest site)", "such_places_per_nm2": 0.79, "r²SCAN": {"site_without_the_guest": {"neighbours": "3 O at a mean 1.92 Å", "Voronoi_volume_A3": 12.3}, "guest_off_that_site_A": 0.62, "guest_to_neighbours_A": {"O": [1.64, 1.74]}, "guest_Voronoi_volume_A3": 12.7, "largest_move_of_the_host_A": 0.5, "guest_Bader_charge_e": 2.37, "segregation_energy_eV": -0.8}}], "lowest_form": {"segregation_energy_eV": {"r²SCAN": -1.39, "PBEsol": -1.21, "RPBE": -1.22}, "agreement": "The methods agree on the sign. In r²SCAN, PBEsol and RPBE the interface binds the guest. They span 0.18 eV, or 13% of the largest."}, "cohesion": {"method": "The cell is parted between its two materials by 13 Å of vacuum, with a dipole correction, and relaxed. The change in the work of separation is the guest's energy on the faces less that in its lowest form at the interface (Rice and Wang's measure), so a positive one strengthens it and a negative one embrittles it. This is ideal brittle parting, with no plasticity, and it matters only as far as the guest gathers there. r²SCAN relaxed 4 of the potential's forms on the faces. The two materials stay joined at the cell's second interface.", "lab_check": "This sort missed its lab check, of the sign of a guest's effect on adhesion. With the guest in the lowest form that counted on either face, r²SCAN (in some cases r²SCAN+rVV10) had the right sign in 12 of 13 cases where it lowers a measured adhesion, and in 6 of 11 where it raises one (3 of 11 before we found values on oxides' faces unsound, and stopped counting them). With the guest kept on the wire's face those were 9 of 13 and 9 of 11. Most of the measurements are loose, and a bare face can be far more reactive than a real one.", "doubts": ["The bare oxygen-rich face is far more reactive than a real one, and the lowest way of pairing its oxygens wasn't searched for.", "Some of these results are doubtful; see the notes after them."], "with_the_guest_on_the_face_of_the_wire": {"form": "in place of Al, 0.4 Å beneath the outermost plane of the face of IrAl, though open to the vacuum", "r²SCAN": {"site_without_the_guest": {"neighbours": "3 Ir at a mean 2.45 Å and 3 Al at a mean 3.50 Å"}, "guest_to_neighbours_A": {"Ir": [2.26, 2.39, 2.4], "Al": [3.07, 3.65, 3.69]}, "largest_move_of_the_host_A": 0.03, "guest_Bader_charge_e": 0.99, "change_in_work_function_eV": 0.09, "segregation_energy_eV": -1.87}, "change_in_work_of_separation_eV_per_guest": {"r²SCAN": -0.48, "PBEsol": -0.38, "RPBE": -0.51}, "at_this_coverage": {"r²SCAN": {"J_m2": -0.06, "percent_of_the_clean_work": -1.0}}, "agreement": "The methods agree on the sign. In r²SCAN, PBEsol and RPBE it lowers the work of this parting, which may not be the easiest. They span 0.13 eV, or 25% of the largest."}, "with_the_guest_on_the_face_of_the_other_material": "No value is given. That parting may be the easier one.", "notes_on_the_results": {"doubts": ["The clean IrAl parts more easily within itself, so this isn't where the joint would break, and its own atoms may also gain by staying on the other face.", "So its faces are metastable, and the value of a guest that disturbs them is unsure by up to about 1.8 eV."]}}, "structure": {"about": "The lowest form at the interface, relaxed in r²SCAN, in Å, from the guest outwards. The interface is normal to z.", "cell": [[0.0, 8.467, 0.0], [-14.968, 0.0, 0.0], [-0.551, -0.964, 24.381]], "atoms": "Si 0.00 0.00 0.00; Ir -1.47 1.94 -0.07; Ir -1.50 -2.01 0.05; Ir 1.41 2.08 0.01; Ir 1.42 -2.07 -0.04; Ir 1.44 -0.02 -2.08; Ir -1.51 -0.03 -2.09; Al -0.07 -2.16 -2.03; Al 0.19 -2.15 2.06; Al -0.03 2.12 -2.11; Al 3.07 -0.20 0.67; Al -3.14 -0.08 0.69; O 2.70 0.34 2.49; O 0.73 -1.25 3.40; O -2.91 0.47 2.48; Al -2.66 2.26 2.05; Al 2.96 2.07 -1.98; Al 2.95 2.07 2.01; Al -0.25 4.08 0.61; Al -0.05 -0.03 -4.14; Al 2.96 -2.12 -2.05; Al -3.06 2.07 -1.98; Al -3.02 -2.11 -2.02; Si 1.80 -0.13 3.81; O -0.14 -3.87 2.48; O 1.05 1.19 4.35; Ir 4.44 2.03 0.04; Ir 1.46 2.08 -4.17; Ir 1.45 -2.15 -4.16; Ir -1.55 2.09 -4.17; Ir 1.44 4.21 -2.07; Ir -1.55 4.21 -2.02; O -1.94 2.89 3.48; Ir 4.48 -0.03 -2.05; Ir -1.54 -2.15 -4.17; Ir 4.46 -2.19 -0.03; Ir -4.50 -2.12 -0.01; Ir -4.56 -0.01 -2.03; Ir -4.55 2.06 0.07; Al 2.98 -0.03 -4.11; Al 2.88 -4.22 0.09; Al -3.05 -0.03 -4.10; Ir -3.00 -4.24 0.35; Si -3.52 -0.18 3.90; O -2.35 -0.68 4.91; O 3.35 3.05 3.34; Si -0.92 4.06 3.85; O -1.69 -3.14 4.47; O 2.83 -0.62 4.95; O -4.51 -1.35 3.50; Al -0.06 4.20 -4.13; Si 0.75 2.22 5.56; O 0.23 3.60 4.90; Ir 6.12 -0.03 0.40; Ir -6.18 -0.06 0.37; Si -1.84 -2.04 5.64; O -4.29 1.07 4.57; Al 5.66 -2.03 2.09; Ir 1.46 -0.05 -6.24; O 3.56 -3.06 4.39; Ir 4.45 2.09 -4.15; Ir 4.43 4.20 -2.05; Ir -1.54 -0.02 -6.25; Ir 4.45 -2.16 -4.15; Al -5.80 -1.60 2.36; Ir -4.50 4.21 -1.99; Ir -4.53 2.10 -4.13; Ir -4.53 -2.15 -4.13; Al 2.95 4.20 -4.11; Al -3.04 4.20 -4.08; O -0.40 -1.81 6.34; Al 5.95 2.11 -2.01; Al -0.03 2.09 -6.29; Al -0.06 -2.15 -6.29; Al 5.97 -2.15 -2.00; Al -6.04 2.12 -1.97; Al -6.04 -2.14 -1.97; O -0.39 1.64 6.55; Si 3.31 -2.02 5.59; O 5.72 -1.37 3.66; Al 5.72 4.08 0.81; O 5.38 -3.83 2.58; O 2.11 2.48 6.40; Al -5.76 -4.21 0.84; Al 5.94 -0.03 -4.11; Al 2.94 2.09 -6.27; Al 2.95 -2.15 -6.27; Si 4.40 -4.32 3.83; Al -6.01 -0.03 -4.09; Al -3.03 -2.14 -6.27; Al -3.05 2.09 -6.28; O -5.83 -3.52 2.61; Al -6.86 1.35 2.30; O 2.14 -2.57 6.56; O -2.90 2.48 6.34; Si -4.34 2.25 5.67; O 5.98 1.04 4.65; Ir 4.45 -0.03 -6.22; Ir 1.45 4.21 -6.24; Ir -1.54 4.19 -6.24; Ir -4.52 -0.03 -6.22; Ir 7.43 -0.01 -2.08; O -6.97 -0.15 3.31; Si 0.74 -2.39 7.33; Ir 7.42 2.28 0.06; Ir 7.39 -2.36 0.12; O -4.83 3.61 4.90; O -2.89 -2.55 6.76; Si -1.77 1.91 7.35; Si 6.73 -0.36 4.34; O -6.78 2.67 3.44; O 5.32 3.56 5.02; O 4.66 -1.81 6.45; O -2.22 0.51 8.00; Si -6.11 4.02 3.97; Si 3.15 1.90 7.49; Al 5.97 4.20 -4.09; Al -0.01 -0.04 -8.39; Al -6.03 4.21 -4.05; O 4.61 1.75 6.82; Si 5.74 2.19 5.76; O 2.70 0.45 8.02; Ir 1.45 2.09 -8.34; Ir 4.45 4.20 -6.22; O 0.91 -1.36 8.57; Ir -1.52 -2.16 -8.34; Ir -1.54 2.07 -8.37; Ir 1.45 -2.16 -8.37; Ir -4.54 4.22 -6.22; Ir 7.45 2.08 -4.14; Ir 7.44 4.22 -2.03; Ir 7.45 -2.14 -4.15; O 0.34 -3.83 7.94; O -5.47 -2.15 6.62; Al 2.96 -0.03 -8.35; O -5.37 1.78 6.84; Al 5.95 2.10 -6.26; Al 5.95 -2.14 -6.25; Al -6.01 2.10 -6.24; Al -3.01 -0.06 -8.43; Al -6.03 -2.14 -6.27; Si -4.24 -2.39 7.62; O -1.58 2.99 8.53; O -7.00 -3.41 4.85; Si 1.78 -0.17 9.20; Al -0.04 4.19 -8.45; O -7.56 -0.93 5.69; Si -6.97 -2.37 6.09; O -4.13 -1.13 8.64; Ir 4.45 -2.14 -8.31; Ir 4.44 2.09 -8.33; Ir 7.44 -0.02 -6.21; Ir -4.52 2.08 -8.33; Ir -4.54 -2.11 -8.32; Si -3.08 -0.06 9.24; Si 5.56 -2.34 7.68; O 3.20 2.89 8.78; Al 2.97 4.18 -8.35; Al -3.05 4.21 -8.31; O 0.83 0.95 9.83; O 7.11 2.46 6.55; Si -0.58 -4.38 9.16; Al 5.96 -0.05 -8.33; Al -6.04 -0.01 -8.30; O 4.81 -3.59 8.35; O -4.56 -3.72 8.49; O -1.38 -3.14 9.78; Si -6.77 1.97 7.62; Ir 1.58 0.21 -10.33; Ir -1.43 0.04 -10.38; O 7.01 -2.91 7.25; O 5.75 -1.14 8.75; Ir 7.46 4.21 -6.20; O -2.15 -0.76 10.35; O -3.88 1.16 9.92; O 2.74 -0.74 10.39; O 0.29 3.42 10.33; Al -0.01 -2.23 -10.68; Al -0.10 2.19 -10.76; Al 5.95 4.21 -8.30; O -7.26 0.61 8.36; Al -3.01 1.97 -10.49; Al 2.91 -2.10 -10.53; Al -6.01 4.19 -8.38; O 2.98 -3.36 10.21; Si 3.99 -4.37 9.48; Si 0.49 1.98 11.03; Ir 4.48 0.08 -10.30; Ir 1.56 4.26 -10.37; Ir -4.67 0.13 -10.32; Ir 7.46 2.11 -8.28; Ir -1.69 4.41 -10.32; Ir 7.44 -2.15 -8.33; Si -1.99 -2.25 10.98; O -6.62 3.11 8.74; Si 6.71 -0.05 9.43; O 5.74 1.05 10.12; Al 3.19 2.18 -11.09; Si 2.93 -2.10 11.23; Si -5.65 -4.33 9.51; Al -3.41 -1.96 -11.30; O -0.75 1.48 11.89; Ir -4.47 4.41 -10.31; Ir 4.53 4.44 -10.31; O -0.49 -1.20 -12.07; Al 5.92 2.12 -10.44; Si -4.51 1.91 11.20; O 5.05 3.54 10.58; O -4.93 3.39 10.72; O -3.37 -2.88 11.46; O 2.30 -1.39 -12.07; O 1.75 2.16 12.07; Al -6.12 -2.15 -10.56; O -6.63 -3.19 10.12; O -2.94 3.05 -11.91; Ir 7.48 0.22 -10.28; Si 5.52 2.16 11.25; Al 5.89 -1.99 -11.10; O -7.37 -0.75 10.59; O 4.31 -2.01 12.10; Al -6.29 2.29 -11.27; O -5.13 -1.21 -12.01; O -5.74 1.08 11.79; O 4.96 2.67 -11.98; Ir 7.38 4.33 -10.30; Si -6.92 -2.12 11.27; O 6.88 2.32 12.13; O 7.48 -1.61 -11.98"}, "notes_on_the_results": {"doubts": ["In r²SCAN, at the interface, the cell without the guest is magnetic, which may be an artefact."]}, "run_times": ["relaxations with the learned potential PET-MAD, which propose the guest's sites, 3 runs (128 to 228 atoms): 43 to 591 s each on 16 vCPUs (AMD EPYC, Intel Xeon).", "r²SCAN relaxation, 2 runs (128 atoms): 139 to 210 s each on 8 vCPUs (AMD EPYC, Intel Xeon).", "r²SCAN single point, with a search for lower electronic states, in the DFT code (128 atoms): 34 s on one H200.", "r²SCAN single point, with a search for lower electronic states, in the DFT code (128 atoms): 413 s on 16 vCPUs (AMD EPYC).", "PBEsol stresses of the perfect crystal, for its lattice, in the DFT code (2 atoms): 8 s on 16 vCPUs (AMD EPYC).", "PBEsol single point, with a search for lower electronic states, in the DFT code, 2 runs (128 atoms): 102 to 143 s each on 16 vCPUs (AMD EPYC, Intel Xeon).", "RPBE stresses of the perfect crystal, for its lattice, in the DFT code (2 atoms): 8 s on 16 vCPUs (AMD EPYC).", "RPBE single point, with a search for lower electronic states, in the DFT code (128 atoms): 290 s on 16 vCPUs (Intel Xeon).", "RPBE single point, with a search for lower electronic states, in the DFT code (128 atoms): 27 s on one H200.", "r²SCAN relaxation, 2 runs (228 atoms): 25 to 26 s each on one H100.", "r²SCAN relaxation, 16 runs (228 atoms): 247 to 809 s each on 16 vCPUs (AMD EPYC, AMD EPYC 9755, Intel Xeon, Intel Xeon 6975P-C).", "r²SCAN single point, with a search for lower electronic states, in the DFT code, 3 runs (228 atoms): 132 to 245 s each on one H100.", "r²SCAN single point, with a search for lower electronic states, in the DFT code, 8 runs (228 atoms): 671 to 1,691 s each on 32 vCPUs (AMD EPYC).", "PBEsol single point, with a search for lower electronic states, in the DFT code, 5 runs (228 atoms): 31 to 57 s each on one H100.", "RPBE single point, with a search for lower electronic states, in the DFT code, 5 runs (228 atoms): 33 to 90 s each on one H100.", "r²SCAN single point, with a search for lower electronic states, in the DFT code, in which at least one calculation stopped for want of memory (228 atoms): 1,817 s on 32 vCPUs (Intel Xeon)."]}